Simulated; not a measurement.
{"property": "capture of carriers at a defect's level", "host": "hafnon, HfSiO₄", "formula": "HfSiO4", "space_group": "I4_1/amd", "defect": "a vacancy of Hf", "symbol": "v_Hf", "level": "(+2/+1)", "series": ["Capture at the levels of v_Hf in hafnon, HfSiO₄", "Capture at the (+2/+1) level of v_Hf in hafnon, HfSiO₄, alone and with a neighbouring defect", "Capture at the (+2/+1) level of defects on a site of Hf in hafnon, HfSiO₄", "Capture at the (+2/+1) level of a vacancy on a cation's site, in several hosts"], "method": "Every value is calculated by DFT, and not measured, in our plane-wave PAW DFT code. Each is under its method's name: the screened hybrid HSE06; DD-r²SCAN, which is r²SCAN with a share of 1/ε∞ = 0.269 of unscreened exact exchange; the middle-range hybrid HISS; or plain r²SCAN, whose gap is too narrow. The cell has 180 sites, on r²SCAN's lattice, with one mean-value k-point and smooth cutoffs centred on 510 eV (HSE06 and HISS) and 540 eV (DD-r²SCAN and r²SCAN). Each charge's start came from a search of many sites, shapes and spins in r²SCAN and HSE06, on an earlier build. HSE06 relaxed those starts. To find two states that a downhill path joins, one charge's structure is then given the other charge and relaxed. Each method relaxed both states at those spins, and followed each along the line through the minima, with closed shells kept unpolarised. Lower electronic states were searched for at both minima's structures, and not at the other points. The points take a looser SCF tolerance than the default, which moved a test's energy by under 0.2 meV. Where the carrier leaves its orbital on the defect, the difference of the two curves is extended as a straight line. Levels have Kumagai and Oba's correction (Phys. Rev. B 89, 195205), and count from that method's own band edges. The ions beyond the cell are added, as a second vibration that a point charge displaces, to the relaxation energies, Huang–Rhys factors, light, barriers and cross-sections. Cross-sections follow Alkauskas, Yan and Van de Walle (Phys. Rev. B 90, 075202), on each method's anharmonic curves. All take HSE06's electron–phonon coupling with the bands within 26 meV of the edge, uncorrected for the cell's charge, and a point charge's Sommerfeld factor at HSE06's harmonic mean mass. That analysis is by our own code. There is no spin–orbit coupling, dispersion term, vibrational entropy or narrowing of the gap by vibrations.", "lab_check": {"result": "This kind missed most of the marks that were set before it was compared with measurements. Only its levels passed. The figures are HSE06's, mostly for Si, Ge and GaN, and no gate oxide or silicon nitride was checked.", "levels": "Passed in HSE06 and DD-r²SCAN, and missed in the other two. 55 of 57 were found, and missed by 0.13 eV on average (10% of the gap), and by up to 0.67. DD-r²SCAN's missed by 0.13, HISS's by 0.18 and r²SCAN's by 0.28. Differences within a host missed by 0.14 eV, which is 90% of their mean size, though those over 0.2 eV had the right sign in 93% of pairs. The only three in oxides (Ga₂O₃ and ZnO) were all about 0.4 eV too shallow (34 to 71% of their depth). HSE06's gaps of GaN and AlN are 8% too narrow, and the other hybrids' 5 to 16% too wide. Oxides' gaps may be further off.", "relaxation_energies": "Missed. 20 were too large by 0.17 eV on average (53% of the measured mean), as an offset and not a factor, and the other hybrids' were larger still. In GaN about 0.07 eV of that comes from how the measured ones are defined. Changes within a host were good to 28%, and those over 0.1 eV had the right sign in 96% of pairs. Ten phonon energies were 37% too low, largely as they leave out the ions beyond the cell.", "light": "Missed. All 16 energies were too low, by 0.45 eV on average (17%; DD-r²SCAN's missed by 12% and HISS's by 11%) and by up to 1.3 in ZnO, though changes over 0.2 eV within a host all had the right sign. Ten widths in GaN were within 11% on average, but their order was unreliable.", "cross_sections": "Missed badly. 30 of 44 got a value. The 16 that release under three times their relaxation energy were off by a median factor of 10, and by up to 10⁵. The other 14 were off by a median factor of about 6,000, and by up to 10¹⁰ or more, nearly all too low, as were all 7 at attractive centres.", "barriers": "Missed. The cross-sections' own had a value for only 11, which missed by 0.02 eV on average, or as much as their size. Of the 16 classical barriers on the curves, 8 were under 0.1 eV, and the rest were 0.12 to 2.3 eV. So a high barrier or a small cross-section here doesn't show that the real capture is slow."}, "known_error": "A random sample, of 69 levels of 25 defects, was repeated in HSE06 in a cell about twice as large, at one k-point. In gaps over 2 eV the levels moved by 0.3% of the gap on average, the relaxation energies by 1.5% of their mean and the barriers by 5% of theirs. In narrower gaps those were 1.3%, 7% and 27%, the last mostly in a few cases. Cross-sections typically moved under twofold, but at worst by over 10⁵ (in Ge). By the later, fuller set of those repeats, about one in nine distances between the minima, and one in seven Huang–Rhys factors, moved by 10% or more. Searching 26 crossings in all coordinates changed their barriers by about 20% of their mean, and lowered 5 by over 0.1 eV. In a small cell, VASP's HSE06 repeated 172 sums of the two relaxation energies to 0.3% of their mean in the wider gaps, and to 0.5% in the narrower. In one more it ended in another electronic state, and was 55% higher. A barrier that rests on an extended curve is rough. Searching 61 defects again, with three times the random moves, found a lower state at 7 of their 183 stable charges (4%).", "definitions": "Q is the mass-weighted distance along the straight line from the higher charge's minimum (x = 0) to the lower's (x = 1). A charge's relaxation energy is its energy at the other's structure above its own minimum. Its phonon energy is from the cell's curvature along Q about that minimum, and its Huang–Rhys factor counts the phonons in its relaxation. A barrier on the curves is the least classical energy at which the two states meet, with the carrier at its band's edge. Tunnelling or a crossing off the line can make a real activation energy far lower, and a repulsive centre's field adds to it. Marcus's is (released − λ)²/4λ, for the mean relaxation energy λ, where the two are within twofold. A capture is inverted if it releases more than the final charge's relaxation energy. Light's energies are vertical ones, between the level and that band's edge. They're given where they lie in the gap and both charges keep the carrier on the defect, and don't show that it glows. A width is at half height, for a Gaussian. It takes one vibration along the line for all those in the cell, and so is narrower than they would give wherever soft and stiff ones both take part. A cross-section is for direct capture by many phonons alone, into one final structure, and is the coefficient over √(3kT/m), with the density-of-states mass. It leaves out capture through excited or hydrogen-like states, other vibrations, Auger capture and light, so a real one can be far larger. The carrier is taken to be in its band, though many oxides trap holes by themselves. A host's atom between the sites, with an empty site beside it, has sometimes just swung aside by about 1 Å, with its bonds whole. A small v is a vacancy.", "notes_with_values_in_HSE06_unless_they_name_another_method": ["Some of these results are doubtful; see the notes after them."], "band_gap_eV": {"HSE06": 7.24, "DD-r²SCAN": 8.59, "HISS": 8.21, "r²SCAN": 5.99}, "level_above_valence_band_eV": {"HSE06": 0.75, "DD-r²SCAN": 1.58, "HISS": 1.38, "r²SCAN": 0.0}, "distance_between_the_minima_u½Å": {"HSE06": 2.62, "DD-r²SCAN": 2.69, "HISS": 2.68, "r²SCAN": 2.32}, "longest_move_of_an_atom_Å": {"HSE06": 0.15, "DD-r²SCAN": 0.17, "HISS": 0.17, "r²SCAN": 0.13}, "part_of_each_relaxation_energy_from_ions_beyond_the_cell_eV": 0.31, "states": [{"charge": 2, "net_spin_μB": 2, "structure_in_HSE06": "An 8-fold site of Hf is empty. Of the host's other atoms, these have drawn together: O–O from 2.83 to 1.45 Å and O–O from 2.83 to 1.45 Å. Of the host's other atoms, these have drawn apart: O–Hf from 2.26 to 3.22 Å.", "relaxation_is_a_rough_one_from_an_extended_curve_in": "HSE06 and r²SCAN", "relaxation_energy_eV": {"HSE06": 1.26, "DD-r²SCAN": 1.49, "HISS": 1.56, "r²SCAN": 0.68}, "phonon_energy_meV": {"HSE06": 34, "DD-r²SCAN": 36, "HISS": 36, "r²SCAN": 29}, "Huang_Rhys_factor": {"HSE06": 31.0, "DD-r²SCAN": 36.0, "HISS": 38.0, "r²SCAN": 16.0}}, {"charge": 1, "net_spin_μB": 1, "structure_in_HSE06": "An 8-fold site of Hf is empty. Of the host's other atoms, these have drawn together: O–O from 2.83 to 1.45 Å and O–O from 2.83 to 1.45 Å. Of the host's other atoms, these have drawn apart: O–Hf from 2.26 to 3.21 Å.", "relaxation_energy_eV": {"HSE06": 1.27, "DD-r²SCAN": 1.58, "HISS": 1.65, "r²SCAN": 0.81}, "phonon_energy_meV": {"HSE06": 42, "DD-r²SCAN": 43, "HISS": 44, "r²SCAN": 35}, "Huang_Rhys_factor": {"HSE06": 26.0, "DD-r²SCAN": 33.0, "HISS": 34.0, "r²SCAN": 18.0}}], "electron_capture": {"reaction": "v_Hf(+2) + e⁻ → v_Hf(+1)", "centre": "attractive", "energy_released_eV": {"HSE06": 6.49, "DD-r²SCAN": 7.01, "HISS": 6.83, "r²SCAN": 6.0}, "barrier_rests_on_an_extended_curve_in": "HSE06, DD-r²SCAN, HISS and r²SCAN", "barrier_on_the_curves_eV": {"HSE06": "over 2.5", "DD-r²SCAN": "over 2.5", "HISS": "over 2.5", "r²SCAN": "over 2.5"}, "Marcus's_barrier_eV": {"HSE06": "over 2.5", "DD-r²SCAN": "over 2.5", "HISS": "over 2.5", "r²SCAN": "over 2.5"}, "emitted_light_eV": {"HSE06": 5.23, "DD-r²SCAN": 5.42, "HISS": 5.18, "r²SCAN": 5.18}, "its_width_at_0_K_eV": {"HSE06": 0.48, "DD-r²SCAN": 0.6, "HISS": 0.65, "r²SCAN": 0.47}, "absorbed_light_that_frees_the_carrier_eV": {"DD-r²SCAN": 8.5}, "doubts_on_the_cross_section": "In HSE06 the capture releases over three times its relaxation energy, where one vibration gives far too little, and other routes usually take over. An attractive centre often captures much faster through its hydrogen-like states.", "direct_multiphonon_cross_section_at_300_K_cm²": {"HSE06": "under 1e-24", "DD-r²SCAN": "under 1e-24", "HISS": "under 1e-24", "r²SCAN": "under 1e-24"}, "in_HSE06": {"coupling_eV_per_u½Å": 0.014, "coupling_taken_at": "v_Hf(+2)", "Sommerfeld_factor_at_300_K": 45.0}}, "hole_capture": {"reaction": "v_Hf(+1) + h⁺ → v_Hf(+2)", "centre": "repulsive", "energy_released_eV": {"HSE06": 0.75, "DD-r²SCAN": 1.58, "HISS": 1.38, "r²SCAN": 0.0}, "barrier_rests_on_an_extended_curve_in": "HSE06, DD-r²SCAN and r²SCAN", "barrier_on_the_curves_eV": {"HSE06": 0.06, "DD-r²SCAN": 0.0, "HISS": 0.01}, "Marcus's_barrier_eV": {"HSE06": 0.05, "DD-r²SCAN": 0.0, "HISS": 0.01, "r²SCAN": 0.19}, "emitted_light_eV": {"DD-r²SCAN": 0.09}, "absorbed_light_that_frees_the_carrier_eV": {"HSE06": 2.01, "DD-r²SCAN": 3.16, "HISS": 3.02, "r²SCAN": 0.81}, "direct_multiphonon_cross_section_at_300_K_cm²": {"HSE06": 1.8e-19, "DD-r²SCAN": 1.5e-18, "HISS": 1.1e-18, "r²SCAN": 8.5e-22}, "its_range_among_the_hybrids_in_decades": 0.9, "in_HSE06": {"coupling_eV_per_u½Å": 0.018, "coupling_taken_at": "v_Hf(+2)", "Sommerfeld_factor_at_300_K": 0.00016, "coefficient_at_300_K_cm³_per_s": 1.1e-12, "cross_section_cm²": {"150 K": 8.7e-21, "450 K": 8.2e-19}, "its_activation_energy_near_300_K_eV": 0.1}}, "agreement_between_methods": {"the_level_lies": {"in the gap's lower half": "HSE06, DD-r²SCAN and HISS", "outside the gap": "r²SCAN"}, "the_lower_barrier_on_the_curves_is": {"the hole's": "HSE06, DD-r²SCAN, HISS and r²SCAN"}, "the_electron's_capture_is": {"inverted": "HSE06, DD-r²SCAN, HISS and r²SCAN"}, "the_hole's_capture_is": {"not inverted": "HSE06, HISS and r²SCAN", "inverted": "DD-r²SCAN"}, "range_of_λ_among_the_hybrids_as_percent_of_its_mean": 23}, "atoms_in_HSE06": {"orbital_that_takes_the_carrier": "By Löwdin's projections at x = 0.5 and one k-point, which can make like atoms differ, it has 71% on O3 (mostly p) and 5% on O9 (mostly p), and 2% on the half of the atoms that is furthest from the defect.", "bonds_and_near_distances_that_change_most_Å_from_+2_to_+1": ["Hf1–O3 2.349 → 2.061", "O6–O3 3.211 → 3.355", "O3–O7 2.971 → 3.115", "O2–O3 3.687 → 3.814", "Hf1–O13 2.219 → 2.345", "O9–Hf2 2.333 → 2.215", "O3–Si1 1.699 → 1.588", "Hf1–O12 2.207 → 2.298", "Hf3–O10 2.332 → 2.254"], "shortest_distances_between_a_vacancy's_neighbours_Å": ["O–O 1.45 → 1.45 (2.83 in the perfect crystal)", "O–O 1.45 → 1.45 (2.83 in the perfect crystal)", "O–O 2.57 → 2.57 (2.43 in the perfect crystal)", "O–O 2.57 → 2.57 (2.43 in the perfect crystal)", "O–O 2.65 → 2.61 (2.48 in the perfect crystal)", "O–O 2.66 → 2.65 (2.48 in the perfect crystal)"], "columns": "atom | place at x = 0, in Å from the defect's middle | move to x = 1, in Å | moments at x = 0 and 1, in μB | Bader charges likewise", "nearest_atoms": ["O1 | 1.53 0.45 1.00 | 0.03 -0.05 0.01 | 0.01 0.00 | -0.80 -0.81", "O2 | -0.45 -1.55 -1.01 | 0.00 -0.01 0.01 | 0.01 0.01 | -0.80 -0.81", "O3 | -0.10 2.08 -0.43 | 0.05 0.10 0.10 | 0.82 0.01 | -0.88 -1.50", "O4 | -2.08 0.10 0.44 | 0.00 -0.01 0.01 | 0.82 0.81 | -0.88 -0.87", "O5 | 0.59 1.06 1.91 | 0.04 -0.02 0.00 | 0.00 0.00 | -0.87 -0.86", "O6 | -1.07 -0.60 -1.92 | 0.00 0.00 0.01 | 0.00 0.00 | -0.87 -0.87", "O7 | 1.40 0.08 -2.04 | 0.01 -0.04 -0.02 | 0.01 0.00 | -1.51 -1.51", "O8 | -0.08 -1.42 2.04 | 0.00 -0.01 0.01 | 0.01 0.01 | -1.51 -1.51", "Hf1 | 0.06 3.36 1.53 | -0.02 -0.07 -0.13 | 0.00 0.00 | 2.84 2.84", "Si1 | 0.00 3.38 -1.52 | 0.00 -0.08 0.06 | 0.03 0.00 | 3.29 3.30", "O9 | -2.01 3.21 1.04 | -0.09 0.09 0.06 | 0.04 0.00 | -1.52 -1.54", "O10 | 2.08 3.28 1.05 | 0.04 0.04 0.04 | 0.01 0.00 | -1.53 -1.53", "O11 | 0.02 4.52 -0.40 | 0.01 0.06 -0.05 | 0.02 0.00 | -1.53 -1.52", "O12 | -1.17 3.20 3.36 | -0.01 -0.03 -0.01 | 0.00 0.00 | -1.53 -1.54", "O13 | 1.23 3.33 3.41 | 0.01 -0.03 0.00 | 0.00 0.00 | -1.53 -1.54", "Hf2 | -3.29 3.29 2.99 | 0.02 0.01 -0.01 | 0.00 0.00 | 2.86 2.85", "Hf3 | 3.32 3.32 3.02 | -0.02 0.00 -0.01 | 0.00 0.00 | 2.86 2.85"]}, "curves_in_HSE06": {"columns": "x | Q in u½Å | the cell's energy in eV above its own minimum, of v_Hf(+2) | of v_Hf(+1). Brackets mark a point that the curve leaves out, as one charge's electrons are changing their state there or before it, and a dash one that wasn't obtained.", "points": ["-1.74 | -4.56 | 2.585 | –", "-1.26 | -3.29 | 1.388 | –", "-0.81 | -2.11 | 0.589 | (1.939)", "-0.38 | -0.99 | 0.134 | (1.365)", "0.00 | 0.00 | 0.000 | 0.960", "0.25 | 0.65 | 0.061 | 0.642", "0.50 | 1.31 | 0.244 | 0.315", "0.75 | 1.96 | 0.539 | 0.083", "1.00 | 2.62 | (0.873) | 0.000", "1.33 | 3.48 | (1.203) | 0.164", "1.62 | 4.24 | – | 0.627", "1.90 | 4.97 | – | 1.432", "2.17 | 5.69 | – | 2.639"]}, "host_crystal": {"primitive_cell_Å": ["3.2906 3.2906 2.9854", "-3.2906 -3.2906 2.9854", "3.2906 -3.2906 -2.9854"], "supercell_matrix": [[3, 1, 1], [-1, 0, 2], [-2, -3, -2]], "nearest_image_Å": 13.7, "means_over_directions_in_r²SCAN": {"optical_permittivity": 3.72, "static_permittivity": 11.6, "mean_longitudinal_optical_phonon_meV": 95}, "masses_of_one_band_and_valley_in_HSE06": {"electron": {"density_of_states": 6.1, "harmonic_mean": 2.6}, "hole": {"density_of_states": 3.6, "harmonic_mean": 2.3}}}, "notes_on_the_results": {"notes_with_values_in_HSE06_unless_they_name_another_method": ["This v_Hf(+1) lies 0.02 eV above the lowest that was found at that charge. The level between the two charges' lowest states is at 0.72 eV from the valence band's edge.", "In r²SCAN the level lies outside the gap, so one of the two charges would give up its carrier to a band."]}, "run_times": ["HSE06 relaxation and search for lower electronic states in our DFT code, 3 runs (179 atoms): 38 to 53 s each on one H100.", "HSE06 in our DFT code: both charges' relaxations, the points of both curves, and the searches for lower electronic states (179 atoms): 321 s on one H100.", "HSE06 relaxation of the perfect supercell, and band edges in the primitive cell, in our DFT code (180 atoms): 23 s on one H200.", "HSE06 electron–phonon couplings with the band edges in our DFT code (179 atoms): 361 s on one H100.", "DD-r²SCAN in our DFT code: both charges' relaxations, the points of both curves, and the searches for lower electronic states (179 atoms): 506 s on one H100.", "DD-r²SCAN relaxation of the perfect supercell, and band edges in the primitive cell, in our DFT code (180 atoms): 21 s on one H200.", "HISS in our DFT code: both charges' relaxations, the points of both curves, and the searches for lower electronic states (179 atoms): 424 s on one H100.", "HISS relaxation of the perfect supercell, and band edges in the primitive cell, in our DFT code (180 atoms): 57 s on one H200.", "r²SCAN in our DFT code: both charges' relaxations, the points of both curves, and the searches for lower electronic states (179 atoms): 1,423 s on 32 vCPUs (Intel Xeon).", "r²SCAN relaxation of the perfect supercell, and band edges in the primitive cell, in our DFT code (180 atoms): 29 s on 32 vCPUs (AMD EPYC)."]}